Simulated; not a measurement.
{"formula": "Ba2YbCmO6", "space_group": "Fm-3m", "property": "relaxed structure and formation energy", "method": {"name": "r²SCAN", "program": "dft", "known_error": "On compounds of Pa to Cm in our tests, with or without rVV10, it missed over 50 measured formation enthalpies by 0.07 to 0.08 eV per atom and 147 volumes by 2.2% on average."}, "notes": ["DFT took every step of the relaxation. No distortion of lower symmetry was looked for, except any that an order of spins or orbitals brings, so the crystal may be unstable against one.", "The values with spin–orbit coupling rest on a further run, with no atom moved and the spins started along c. All the others leave it out. With Pa to Cm we haven't tested the coupling's effect on the formation energy against measurement, and it can differ much between functionals and between programs.", "The hull is built from a list of measured and predicted phases of these elements, in the same method. Most of those were relaxed by a learned potential and then loosely by DFT, which in a few left the potential's cell as it was.", "In our tests the cohesive energies of Th to Cm missed by up to 1 eV per atom.", "The density takes Cm's mass number as 247.", "Our list of phases has no other structure of this formula, so none was compared.", "Nearly all the compounds of Cm from which the hull is built are copies of like elements' compounds, so a missing competing phase is likelier than usual.", "r²SCAN binds trivalent Yb too weakly, by about 0.6 eV for each Yb atom beyond its usual error, and divalent YbCl₂ by 0.4, in our tests against measurement. It also puts Yb's filled 4f levels too high, which narrows the gap of a compound of divalent Yb or closes it.", "Curium has no stable isotope, so this crystal is radioactive.", "Beside the open 4f shell of trivalent Ce, Eu or Yb, the gap in r²SCAN usually opens at the 4f levels, and was 4 to 8 times too narrow in our tests on five oxides.", "With spin–orbit coupling a gap in r²SCAN is usually too narrow, so it needn't be nearer the real one than the gap without.", "r²SCAN can choose the wrong magnetic order, or give one to a crystal that really has none."], "caution": "Some of these results are doubtful; see the notes after them.", "structure": {"cell": {"a": 8.629}, "sites": [["Ba", "8c", 0.25, 0.25, 0.25], ["Yb", "4a", 0, 0, 0], ["Cm", "4b", 0.5, 0.5, 0.5], ["O", "24e", 0.2509, 0, 0]], "relaxed_in": "r²SCAN", "before_relaxation": {"source": "a guess, made by putting other elements into another crystal's structure, with its cell estimated from like compounds, by learned potentials and a fit to DFT's volumes", "space_group": "Fm-3m", "cell": {"a": 8.621}, "sites": [["Ba", "8c", 0.25, 0.25, 0.25], ["Yb", "4a", 0, 0, 0], ["Cm", "4b", 0.5, 0.5, 0.5], ["O", "24e", 0.2548, 0, 0]]}}, "values": {"formation_energy_eV_per_atom": -2.993, "energy_above_hull_meV_per_atom": 2, "cohesive_energy_eV_per_atom": 5.69, "band_gap_eV": 0.14, "gap_is_direct": false, "least_direct_gap_eV": 0.16, "density_g_per_cm3": 8.18, "volume_Å3_per_atom": 16.06, "magnetic_order": "ferrimagnetic", "kind_of_order_is_decided_in_this_method": true, "net_moment_μB_per_formula_unit": 4.0, "formation_energy_with_spin_orbit_eV_per_atom": -3.049, "band_gap_with_spin_orbit_eV": 0.0, "dimensions_of_bonding": 3, "is_polar": false, "nearest_neighbours_Å": {"Cm–O": 2.15, "Yb–O": 2.16, "Ba–O": 3.05}, "neighbours": {"Ba": "12 O at 3.05 Å [BaO₁₂ cuboctahedron]", "Yb": "6 O at 2.16 Å [YbO₆ octahedron]", "Cm": "6 O at 2.15 Å [CmO₆ octahedron]", "O": "1 Cm at 2.15 Å, 1 Yb at 2.16 Å and 4 Ba at 3.05 Å"}, "shortest_distances_of_other_pairs_Å": {"Ba–Yb": 3.74, "Ba–Cm": 3.74}, "lowest_mixture_of_other_formulas": [{"formula": "BaCmO3", "space_group": "Pnma", "share_of_atoms": 0.5, "formation_energy_eV_per_atom": -3.057, "structure_is_by_analogy": true}, {"formula": "BaYb2O4", "space_group": "Pnma", "share_of_atoms": 0.35, "formation_energy_eV_per_atom": -3.294, "structure_is_from": "the Materials Project"}, {"formula": "BaO2", "space_group": "I4/mmm", "share_of_atoms": 0.15, "formation_energy_eV_per_atom": -2.087, "structure_is_from": "the Materials Project"}], "energy_above_that_mixture_meV_per_atom": 2}, "notes_on_the_results": {"notes": ["Through its 12 O, Ba shares faces with 6 Ba, 4 Yb and 4 Cm, and corners with 12 Ba. Through its 6 O, Yb shares faces with 8 Ba, and corners with 6 Cm. Through its 6 O, Cm shares faces with 8 Ba, and corners with 6 Yb.", "The formation energy is relative to bcc Ba, fcc Yb, antiferromagnetic distorted double hcp Cm and O₂ molecules.", "The relaxed crystal is itself among the listed phases, one built by analogy with a form of Ba₂NdPuO₆.", "A distortion to a lower symmetry strains the crystal by up to 0.8% and shifts atoms by up to 0.05 Å, which is averaged out in the structure that is given. Before that averaging, Cm has 6 O (2 at 2.08 and 4 at 2.18 Å); Yb has 6 O (4 at 2.15 and 2 at 2.20 Å).", "The band gap is indirect, from a point near k = (0.56, 0.56, 0.04) to L. Both edges of the gap belong to the majority spin. The least direct gap within one spin lies at L. Here k is in the reciprocal axes of the conventional cell.", "With spin–orbit coupling it has no gap, as the valence and conduction bands, of both spins together, touch."]}, "run_times": {"relaxation_and_ground_state": ["r²SCAN single point, 13 runs (spin-polarised): from 26 s (10 atoms, 4×4×4 k-mesh) to 9.1 min (20 atoms, 64 k-points, light settings) on 4 vCPUs (Intel Xeon), summing to 33 min.", "r²SCAN single point, 4 runs (spin-polarised, light settings): from 63 s (10 atoms, 5×5×5 k-mesh) to 3.3 min (20 atoms, 64 k-points) on 16 vCPUs (Intel Xeon), summing to 9.9 min.", "r²SCAN relaxation, 2 runs (spin-polarised): 49 s (10 atoms, 6×6×6 k-mesh, 5 steps) and 4.9 min (20 atoms, 108 k-points, 7 steps) on 16 vCPUs (Intel Xeon).", "r²SCAN single point with band energies (10 atoms, 6×6×6 k-mesh, bands at 95 k-points, spin-polarised): 44 s on 16 vCPUs (Intel Xeon).", "r²SCAN single point with band energies, 3 runs (10 atoms, spin-polarised): from 56 s (75 k-points, bands at 14 k-points) to 2.5 min (6×6×6 k-mesh, bands at 32 k-points) on 4 vCPUs (Intel Xeon), summing to 4.9 min.", "r²SCAN+SOC single point with band energies (10 atoms, 75 k-points, bands at 14 k-points): 84 s on 16 vCPUs (Intel Xeon).", "Together these used 7.3 vCPU-hours."]}}